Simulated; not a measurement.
{"formula": "CsBF4", "space_group": "Pnma", "property": "point defect", "of": {"defect": "Ge on B's site"}, "method": {"name": "r²SCAN supercell at one k-point, searched from several starting structures in PBEsol, corrected for its size, and set against HSE06's band edges", "program": "VASP 6.6.1, with our DFT code for the band edges and the permittivity, and pydefect 0.10.1 for the correction"}, "notes": ["Charges from +1 to −3 were calculated, in a supercell of 48 atoms whose images lie 9.5 Å apart. There, at one mean-value k-point, away from Γ, VASP relaxed 19 defect structures with PBEsol, and then, with r²SCAN, the best at each charge that the defect held. A relaxation stops, often at its first step in the second functional, once it is predicted to gain under 4 meV more in the first or 8 meV in the second, and that gain is counted. One that runs out of steps may have up to 50 meV left. The size correction (after Kumagai and Oba) uses a static permittivity of 4.2 to 5.4 by axis.", "Only the nearest neighbours are listed, so longer bonds may be left out.", "The remaining notes are on the crystal's structure and ground state.", "The gap of a halide in r²SCAN is typically 25 to 35% too narrow, by our tests."], "caution": "Some of these results are doubtful; see the notes after them.", "structure": {"cell": {"a": 9.73, "b": 5.702, "c": 7.653}, "sites": [["Cs", "4c", 0.1967, 0.25, 0.1559], ["B", "4c", 0.0406, 0.25, 0.7047], ["F", "4c", 0.1237, 0.25, 0.556], ["F", "4c", 0.4013, 0.25, 0.8405], ["F", "8d", 0.0693, 0.0494, 0.806]], "relaxed_in": "r²SCAN", "starting_structure": "a measured one from the Crystallography Open Database"}, "values": {"stable_charges": null, "transition_levels": null, "formation_energy_with_fermi_level_at_valence_band_top_eV": null, "formation_energy_with_fermi_level_in_mid_gap_eV": null}, "ground_state": {"method": "r²SCAN", "program": "our DFT code", "energy_above_hull_meV_per_atom": 0, "magnetic_order": "none"}, "notes_on_the_results": {"notes": ["The band edges are HSE06's, by our DFT code, 10.0 eV apart. Aligned by the mean electrostatic potential, HSE06's valence-band top lies 1.15 eV below r²SCAN's, and its conduction-band bottom 0.16 eV above r²SCAN's, whose gap is 8.74 eV with the supercell's settings. Unless it is said below, a deep level stays put while those edges move, so its depth changes by that edge's shift.", "The defect's levels aren't settled, since at a charge of +1, −2 and −3 the whole cell rearranged. Started from the same rearrangement, the perfect supercell gains nothing that matters in PBEsol, so the rearrangement is the defect's own, and reaches too far for this cell.", "The study goes on without counting those runs of the defect, so none of the numbers below is settled. That leaves no calculated state at a charge of −2 and −3, though one there may be stable. It may lie far lower, so any formation energy below may be far too high, and any charge beyond those that were calculated is a guess. As the Fermi level rises through the gap, the defect's charge goes from +1 to 0, then −1. (+1/0) lies 4.89 eV above the valence-band top and 5.15 eV below the conduction-band bottom. (0/−1) lies 5.90 eV above the valence-band top and 4.14 eV below the conduction-band bottom.", "At a charge of +1, it has 4 F at 1.72 Å, where B had 4 F at 1.40 Å. At a charge of 0, with one unpaired electron and 89% of the atoms' spin on one Ge and two F, it has 4 F at 1.80 to 1.85 Å, where B had 4 F at 1.40 Å, and lies 0.5 Å off the site, and one F atom has moved 0.9 Å away from the defect's site. At a charge of −1, it has 4 F at 1.88 to 2.05 Å, where B had 4 F at 1.40 Å, and lies 0.7 Å off the site, and one F atom has moved 1.2 Å away from the defect's site.", "Formation energy, not settled: 1.43 eV with the Fermi level in mid-gap (−3.46 eV at the valence-band top and −2.71 eV at the conduction-band bottom), under the conditions of growth that favour the defect most, with chemical potentials, counted from the elements at 0 K, of 0.00 eV for Ge and −2.68 eV for B, in equilibrium with elemental Ge, solid CsGeF₅ (structure by analogy) and solid Cs₂GeF₆ from the Materials Project. Where the energy is below zero, the defect would form until it had moved the Fermi level.", "At a charge of +1 the defect can capture an electron from the conduction-band bottom, which frees 5.15 eV. Its luminescence isn't settled, since its levels aren't, so these numbers are only for information. The atoms then move, by 8.3 amu^½ Å in mass-weighted distance, and give 2.52 eV to phonons, so the emission peaks at 2.62 eV. Of that relaxation, 0.65 eV is the correction for the cell's size, mostly for the ions' polarisation beyond it. The motion and its forces are only those within the cell. By the forces that set off that motion, the phonons' mean energy is 57 meV, and so the Huang–Rhys factor is 44. That makes the band 0.90 eV wide at half its height in the cold, and 1.00 eV at 300 K. The two states' parabolas cross 0.68 eV up, which is the classical barrier to capture without light. Any error in HSE06's gap passes into these energies.", "At a charge of +1, −1, −2 and −3 at least one starting structure didn't settle, or rearranged the whole cell, and is left out.", "These further numbers aren't settled. States at a charge of +1, −2 and −3 aren't counted, since the whole cell rearranged. If they are counted, then by r²SCAN's own states, at +1, 0, −1, −2 and −3, (+1/0) lies 4.82 eV below the conduction-band bottom, (−1/−2) lies 0.07 eV below the conduction-band bottom and the uncounted state at a charge of −3 misses being stable by 0.68 eV. The formation energy in mid-gap is then 1.23 eV, under the conditions of growth that favour the defect most.", "The remaining notes are on the crystal's structure and ground state.", "Learned potentials relaxed some other structures of this formula and put them higher, and DFT didn't calculate them, so one may still be lower."], "on_the_method": {"known_error": "Twenty donors' levels were 0.15 eV from measured ones on average, but the seven deeper than 0.1 eV were 0.4 off and the worst 1.4; formation energies were 0.5 eV off for Schottky and Frenkel pairs, nearly all in halides, and a like calculation of neutral oxygen vacancies was 0.8 eV off."}}, "run_times": {"this_property": ["Our DFT code, r²SCAN single point (24 atoms, 24 k-points): 24 s on 4 vCPUs (Intel Xeon).", "Our DFT code, HSE06 single point (24 atoms, 18 k-points): 45 s on 16 vCPUs (AMD EPYC).", "Our DFT code, r²SCAN single point with band energies (24 atoms, 54 k-points, bands at 4 k-points): 34 s on 4 vCPUs (Intel Xeon).", "Our DFT code, r²SCAN DFPT Γ-point phonons, permittivity and Born charges with their ground state (24 atoms, 24 k-points, further k-points of its own for the field's response): 32 s on 16 vCPUs (AMD EPYC).", "pydefect, finite-size charge corrections, 24 runs: 2 s each on 4 vCPUs (AMD EPYC), summing to 48 s.", "Its runs, timed or not, include those on the perfect crystal, and any on an element, but not those behind its hull of competing phases."]}}